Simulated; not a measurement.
{"formula": "MgFe22B6", "space_group": "Fm-3m", "property": "orbital make-up of the electronic states", "method": {"name": "r²SCAN, with Löwdin's projections of the states", "program": "our DFT code", "known_error": "In our tests on 61 crystals, our DFT code and VASP agreed within 0.05 eV on a centre and 1 point on a share nine times in ten, but another choice of orbitals often changes a share by 10 to 60% of itself, and typically moves a centre by 0.1 eV, or by 0.3 for an early metal's d and 0.7 for a metal's p."}, "notes": ["Our DFT code projects the states on free atoms' orbitals, made orthogonal by Löwdin's method, and our own script averages over energy, so counts and shares are approximate.", "A shell's centre is the mean energy of the middle 80% of its filled states, over all its element's atoms, and its marks are the means around their 10% and 90% points. Its count includes its share of the bonds, so a formally empty shell has one too.", "Energies are from the Fermi level, and states are counted down to −12 eV, or −17 for B 2p. A shell may have gaps between its marks, so its centre is a mean and needn't be a level. Weight in a distant band can pull a mark far out, and the centre too.", "Densities of states are of both spins, and are converged to about 5%, except beside narrow peaks and in dips. Those at the Fermi level are averaged over about 0.1 eV, so beside a steep edge they take in its tail.", "The rest of the states lies in shells that aren't named, such as most elements' outer s, or in no orbital, as between the atoms. Most metals' empty p shells aren't projected on, so their neighbours' counts and shares take in part of that weight.", "The remaining notes are on the crystal's structure and ground state.", "r²SCAN puts the magnetic metals Cr, Fe and Co too low in energy beside many of their compounds, so one that has been made can seem unstable, most of all where that element is among its competing phases.", "r²SCAN can give a metal moments that are too large, or that the real one lacks, and can choose the wrong order."], "structure": {"cell": {"a": 10.716}, "sites": [["Mg", "4a", 0, 0, 0], ["Fe", "8c", 0.25, 0.25, 0.25], ["Fe", "32f", 0.3841, 0.3841, 0.3841], ["Fe", "48h", 0, 0.1729, 0.1729], ["B", "24e", 0.2725, 0, 0]], "relaxed_in": "r²SCAN", "starting_structure": "a calculated one from the Alexandria database"}, "values": {"filled_shells": {"Fe 3d": {"electrons_per_atom": 6.7, "centre_eV": -2.86, "lower_mark_eV": -5.0, "upper_mark_eV": -1.1}, "B 2p": {"electrons_per_atom": 3.0, "centre_eV": -4.4, "lower_mark_eV": -6.5, "upper_mark_eV": -1.5}}, "states_at_the_fermi_level_per_eV_per_atom": 0.61, "mean_states_per_eV_per_atom_in_ranges_from_the_fermi_level": {"−1.5 to 0 eV": 0.71, "−0.3 to 0 eV": 0.38, "0 to 0.3 eV": 0.87, "0 to 1.5 eV": 0.71}, "shares_at_the_fermi_level_percent": {"Fe 3d": 82, "B 2p": 8, "the rest": 10}, "states_at_the_fermi_level_per_eV_per_atom_of_its_element": {"Fe 3d": 0.66, "B 2p": 0.22}}, "ground_state": {"method": "r²SCAN", "program": "our DFT code", "energy_above_hull_meV_per_atom": 50, "magnetic_order": "ferromagnetic"}, "notes_on_the_results": {"notes": ["Within 1.5 eV of the Fermi level the density of states, per eV and atom and averaged over about 0.1 eV, is highest (1.48) at the lower end of that range. Within 1.5 eV of the Fermi level it is lowest (0.34) at −0.20 eV."]}, "run_times": {"this_property": ["Our DFT code, r²SCAN single point with density of states (29 atoms, 6×6×6 k-mesh, 11×11×11 k-mesh for the density of states, spin-polarised): 3.2 min on 16 vCPUs (Intel Xeon)."]}}